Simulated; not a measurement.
{"formula": "La3Fe2Ge2N3", "space_group": "I4/mmm", "property": "magnetic moments under pressure", "method": {"name": "r²SCAN, from cells of slightly less and more volume with the shape and atoms relaxed, at 0 K", "program": "dft", "known_error": "In our tests of r²SCAN on three strongly magnetic metals, the net moment's fall with pressure was within 12% of the measured one in two of them, but three times too small in YFe₂, and in 29 crystals whose d ln m/d ln V was 1 or more, another meta-GGA found no magnetic order in half, and typically differed by a factor of two in the rest."}, "notes": ["The remaining notes are on the crystal's structure and ground state.", "r²SCAN can give a metal moments that are too large, or that the real one lacks, and can choose the wrong order."], "caution": "The crystal's structure or ground state is in some doubt; see the notes after the results.", "structure": {"cell": {"a": 3.799, "c": 23.355}, "sites": [["La", "2a", 0, 0, 0], ["La", "4e", 0, 0, 0.3872], ["Fe", "4d", 0, 0.5, 0.25], ["Ge", "4e", 0, 0, 0.1868], ["N", "2b", 0, 0, 0.5], ["N", "4e", 0, 0, 0.1051]], "relaxed_in": "r²SCAN", "starting_structure": "a guess, made by putting other elements into another crystal's structure, and relaxing or resizing it with learned potentials"}, "values": {"log_moment_slope_with_log_volume": 1.21, "hydrostatic_bulk_modulus_GPa": 126}, "ground_state": {"method": "r²SCAN", "program": "dft", "energy_above_hull_meV_per_atom": 0, "magnetic_order": "ferromagnetic", "kind_of_order_is_decided_in_this_method": false}, "notes_on_the_results": {"notes": ["With 2% less and more volume (steps of 0.02 in ln V), and the shape and atoms relaxed, in the same magnetic order, the pressure changes by +2.60 and −2.43 GPa, which is a bulk modulus of 126 GPa. Each 1% of volume changes a by 0.38% and c by 0.24%.", "The integral of the spin density's size, which is 0.58 μB per atom, changes by −2.73% when squeezed and by +2.09% when stretched, so d ln m/d ln V is 1.21. The net moment changes by −0.102 and +0.067 μB per formula unit.", "The remaining notes are on the crystal's structure and ground state.", "The magnetic order is undecided, since the lowest states are too close to rank with confidence."]}, "run_times": {"this_property": ["r²SCAN relaxation in a fixed cell, 5 runs (10 atoms, 675 k-points, spin-polarised): from 16 s (1 step) to 79 s (4 steps) on 16 vCPUs, summing to 2.7 min."]}}